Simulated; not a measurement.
{"formula": "Nb2Se9", "space_group": "P-1", "property": "electric field gradients and quadrupole couplings", "method": {"name": "r²SCAN+rVV10", "program": "dft", "known_error": "In our tests on 74 crystals, 83 quadrupole couplings of various elements lay typically 10% from the measured ones, and within 25% four times in five, though small ones can be far off."}, "notes": ["The gradients are for atoms at rest. Vzz is the tensor's principal value of largest size. A coupling is the size of eQVzz/h, for the isotope's tabulated quadrupole moment Q (Stone, IAEA, INDC(NDS)-0833, 2021). A site's number counts its element's sites in the structure's order."], "caution": "The crystal's structure or ground state is in some doubt; see the notes after the results.", "structure": {"cell": {"a": 8.212, "b": 8.351, "c": 8.464, "alpha": 98.82, "beta": 94.64, "gamma": 91.97}, "sites": [["Nb", "2i", 0.0838, 0.1375, 0.1023], ["Nb", "2i", 0.411, 0.4022, 0.3626], ["Se", "2i", 0.0514, 0.5936, 0.7794], ["Se", "2i", 0.0756, 0.8405, 0.1748], ["Se", "2i", 0.1088, 0.2879, 0.4146], ["Se", "2i", 0.1668, 0.0257, 0.8105], ["Se", "2i", 0.2306, 0.4264, 0.0884], ["Se", "2i", 0.3111, 0.6824, 0.5044], ["Se", "2i", 0.4046, 0.0953, 0.1914], ["Se", "2i", 0.4643, 0.304, 0.6446], ["Se", "2i", 0.4732, 0.6891, 0.9169]], "relaxed_in": "r²SCAN+rVV10", "starting_structure": "a calculated one from the Materials Project"}, "values": {"sites": {"Nb1": {"Vzz_1e21_V_per_m2": -6.74, "asymmetry": 0.59, "Vzz_axis": "towards a neighbouring Nb", "isotope": "93Nb", "quadrupole_coupling_size_MHz": 52.1, "highest_NQR_line_MHz": 8.44}, "Nb2": {"Vzz_1e21_V_per_m2": -6.57, "asymmetry": 0.5, "Vzz_axis": "towards a neighbouring Nb", "isotope": "93Nb", "quadrupole_coupling_size_MHz": 50.9, "highest_NQR_line_MHz": 8.3}, "Se1": {"Vzz_1e21_V_per_m2": 36.2, "asymmetry": 0.61}, "Se2": {"Vzz_1e21_V_per_m2": 41.8, "asymmetry": 0.08}, "Se3": {"Vzz_1e21_V_per_m2": 47.1, "asymmetry": 0.06}, "Se4": {"Vzz_1e21_V_per_m2": 46.6, "asymmetry": 0.17}, "Se5": {"Vzz_1e21_V_per_m2": 56.4, "asymmetry": 0.02}, "Se6": {"Vzz_1e21_V_per_m2": 47.4, "asymmetry": 0.15}, "Se7": {"Vzz_1e21_V_per_m2": 48.3, "asymmetry": 0.08}, "Se8": {"Vzz_1e21_V_per_m2": 40.4, "asymmetry": 0.09}, "Se9": {"Vzz_1e21_V_per_m2": 34.5, "asymmetry": 0.68}}}, "ground_state": {"method": "r²SCAN+rVV10", "program": "dft", "energy_above_hull_meV_per_atom": 0, "magnetic_order": "none"}, "notes_on_the_results": {"notes": ["By Löwdin's projections, Nb1's d orbitals hold 4.15 electrons, and dxy + dx²−y² − (dxz + dyz)/2 − dz² is −0.29, with z along the axis of Vzz; Nb2's d orbitals hold 4.15 electrons, and dxy + dx²−y² − (dxz + dyz)/2 − dz² is −0.29, with z along the axis of Vzz. These counts move charge from anions to cations, so they compare only between sites with like neighbours, and to about 0.03 electron. A positive imbalance makes Vzz more positive, but uneven p orbitals, which aren't counted, often outweigh it.", "The remaining notes are on the crystal's structure and ground state.", "At its size, the gap in r²SCAN+rVV10 is typically 20 to 40% too narrow, by our tests, and can be under half the real one."]}, "run_times": {"this_property": ["r²SCAN+rVV10 single point with electric field gradients (22 atoms, 80 k-points): 25 s on 16 vCPUs (AMD EPYC).", "r²SCAN+rVV10 single point (22 atoms, 80 k-points): 41 s on 16 vCPUs (AMD EPYC).", "Together these used 18 vCPU-minutes."]}}